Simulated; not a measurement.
{"formula": "SrAg2P4O12", "space_group": "P4/nbm", "property": "dielectric response", "method": {"name": "r²SCAN perturbation theory, at 0 K", "program": "dft", "known_error": "In our tests against measurements, in r²SCAN, electronic permittivities under 5, in transition metals' compounds, were typically 10% off (4 crystals), and static ones under 20 were 4% off (85, mostly measured at room temperature)."}, "notes": ["The indices and the reflectance, at normal incidence, hold well below the gap and above the vibrations, and the polarisability is by Clausius and Mossotti's relation. A single permittivity is a mean over directions, and the single index and the reflectance follow from the mean electronic permittivity. The principal indices are listed lowest first, and the birefringence is their spread.", "Tensors have x along a and y in the plane of a and b, and a Born tensor is that of the atom at its site's listed position, with a row for each direction of the field. An element's sites are numbered in the structure's order.", "The listed frequencies are harmonic, at Γ and transverse, with each degenerate set given once. Stability away from Γ wasn't calculated.", "The remaining notes are on the crystal's structure and ground state.", "r²SCAN puts Cu's and Ag's filled d levels too high, so such a compound's gap is typically 0.8 to 1.5 eV too narrow, and can close."], "caution": "Some of these results are doubtful; see the notes after them.", "structure": {"origin_choice": 2, "cell": {"a": 9.918, "c": 5.122}, "sites": [["Ag", "4e", 0, 0, 0], ["Sr", "2a", 0.25, 0.25, 0], ["P", "8l", 0.5374, 0.25, 0.5], ["O", "8m", 0.1397, 0.8603, 0.3799], ["O", "16n", 0.0378, 0.1929, 0.2744]], "relaxed_in": "r²SCAN", "starting_structure": "a guess, made by putting other elements into another crystal's structure, and relaxing or resizing it with learned potentials"}, "values": {"static_permittivity": 7.24, "electronic_permittivity": 2.83, "ionic_permittivity": 4.41, "refractive_index": 1.68, "principal_refractive_indices": [1.68, 1.68, 1.685], "birefringence": 0.005, "reflectance_below_the_gap": 0.065, "electronic_polarisability_Å3_per_formula_unit": 22.8, "static_permittivity_tensor": [[7.58, 0, 0], [0, 7.58, 0], [0, 0, 6.56]], "electronic_permittivity_tensor": [[2.82, 0, 0], [0, 2.82, 0], [0, 0, 2.84]], "born_charges_e": [{"site": "Ag", "mean": 1.38, "tensor": [[1.28, -0.08, -0.2], [-0.08, 1.28, 0.2], [-0.19, 0.19, 1.57]]}, {"site": "Sr", "mean": 2.76, "tensor": [[2.81, 0, 0], [0, 2.81, 0], [0, 0, 2.65]]}, {"site": "P", "mean": 3.61, "tensor": [[3.7, 0, 0], [0, 3.82, 0.04], [0, -0.3, 3.3]]}, {"site": "O1", "mean": -1.81, "tensor": [[-2.14, -1.06, -0.13], [-1.06, -2.14, 0.13], [-0.06, 0.06, -1.14]]}, {"site": "O2", "mean": -1.59, "tensor": [[-1.5, 0.13, 0.54], [0.14, -1.47, -0.46], [0.5, -0.41, -1.8]]}], "infrared_active_frequencies_cm-1": [44, 48, 70, 86, 89, 134, 142, 155, 161, 210, 228, 311, 324, 350, 378, 489, 553, 581, 680, 759, 965, 1107, 1238, 1250], "permittivity_that_each_adds": [0.2, 0.07, 0.81, 0.03, 0.06, 0.02, 0.28, 0.52, 1.07, 0.06, 0.04, 0.01, 0.0, 0.06, 0.01, 0.55, 0.01, 0.0, 0.06, 0.05, 0.32, 0.04, 0.03, 0.12], "other_optical_frequencies_cm-1": [7, 59, 62, 90, 96, 102, 108, 113, 116, 116, 136, 149, 157, 180, 182, 202, 202, 210, 212, 214, 288, 298, 313, 320, 330, 353, 353, 371, 408, 412, 434, 446, 451, 460, 462, 520, 524, 548, 550, 551, 593, 640, 651, 691, 772, 868, 868, 991, 992, 1024, 1060, 1102, 1110, 1160, 1161, 1226, 1226, 1251, 1253], "highest_polar_longitudinal_frequency_cm-1": 1331}, "ground_state": {"method": "r²SCAN", "program": "dft", "energy_above_hull_meV_per_atom": 0, "magnetic_order": "none"}, "notes_on_the_results": {"notes": ["Of the 4.41 that the ions add to the mean permittivity, 1.07 comes from the vibration at 161 cm⁻¹ (kinetic energy 72% Sr and 16% O), 0.81 from that at 70 cm⁻¹ (45% Ag, 37% O and 14% P) and 0.55 from that at 489 cm⁻¹ (65% O and 35% P). The lowest vibration that adds 0.1 or more is at 44 cm⁻¹ (92% Ag), and adds 0.20. The polar vibrations' mean frequency, weighted by what each adds and taken over inverse squares, is 106 cm⁻¹.", "The lowest optical vibration's kinetic energy is 68% O and 24% P, and the highest one's 54% O and 46% P.", "The lowest frequency is too near zero to tell whether the crystal would distort, since for such a vibration a real one under 20 cm⁻¹ can't be told from an imaginary one.", "The structure's symmetry forbids piezoelectricity."]}, "run_times": {"this_property": ["r²SCAN DFPT Γ-point phonons, permittivity and Born charges with their ground state (38 atoms, 24 k-points, further k-points of its own for the field's response): 2.7 min on 16 vCPUs (Intel Xeon)."]}}